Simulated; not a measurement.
{"formula": "Fe2(C2O4)(HPO4)2·4H2O", "space_group": "P2_1/c", "property": "band gap", "method": {"name": "HSE06, without phonons or spin–orbit coupling", "program": "dft", "known_error": "In our tests on 44 magnetic insulators of 3d metals, HSE06 missed the measured gap, mostly an edge of absorption, by 0.7 eV on average, and was usually too wide."}, "notes": ["HSE06's band edges were sought on its k-mesh, at points where the ground state's bands lie at or near their edges, and where its own levels pointed to a narrower gap. So a place that symmetry doesn't fix is usually taken from those bands, and is only rough.", "Excitations within a partly filled d shell can absorb light far below this gap.", "Coordinates of k are in the reciprocal axes of the conventional cell.", "The remaining notes are on the crystal's structure and ground state.", "r²SCAN+U+rVV10 can choose the wrong magnetic order, or give one to a crystal that really has none."], "values": {"band_gap_eV": 4.04, "gap_type": "direct", "valence_top_at": "near k = (0.5, 0.42, −0.5)", "conduction_bottom_at": "near k = (0.5, 0.42, −0.5)", "least_direct_gap_eV": 4.04, "sizes_of_the_largest_moments_within_atomic_spheres_μB": {"Fe": 4.05}}, "structure": {"cell": {"a": 8.035, "b": 6.553, "c": 12.183, "beta": 110.7}, "sites": [["Fe", "4e", 0.1768, 0.1847, 0.4046], ["H", "4e", 0.1019, 0.5703, 0.3491], ["H", "4e", 0.1711, 0.5436, 0.4901], ["H", "4e", 0.2537, 0.4962, 0.6793], ["H", "4e", 0.3489, 0.6962, 0.1819], ["H", "4e", 0.4227, 0.52, 0.6502], ["C", "4e", 0.4571, 0.6024, 0.9741], ["P", "4e", 0.1909, 0.0739, 0.674], ["O", "4e", 0.0552, 0.5748, 0.1918], ["O", "4e", 0.1041, 0.0196, 0.9135], ["O", "4e", 0.1326, 0.1538, 0.5498], ["O", "4e", 0.2284, 0.2473, 0.2601], ["O", "4e", 0.2935, 0.599, 0.9146], ["O", "4e", 0.3059, 0.9188, 0.1338], ["O", "4e", 0.3715, 0.5478, 0.2054], ["O", "4e", 0.4434, 0.2447, 0.0042]], "relaxed_in": "r²SCAN+U+rVV10 (U = 2.5 eV on Fe)", "starting_structure": "a measured one from the Crystallography Open Database"}, "ground_state": {"method": "r²SCAN+U+rVV10", "program": "dft", "energy_above_hull_meV_per_atom": 23, "band_gap_eV": 2.93, "magnetic_order": "antiferromagnetic"}, "notes_on_the_results": {"notes": ["The conduction bands are as low at the zone-boundary point k = (0.5, 0, −0.5), to within 0.01 eV."]}, "run_times": {"this_property": ["HSE06 single point with band energies (64 atoms, 12 k-points, bands at 7 k-points, spin-polarised): 89 s on 32 vCPUs (AMD EPYC)."]}}